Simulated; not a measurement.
{"formula": "EuScGe2O7", "space_group": "C2", "property": "magnetic ground state among collinear orders", "method": {"name": "r²SCAN", "program": "dft", "known_error": "On compounds whose moments are Eu's in our tests, it told rightly whether a magnet has a net moment or is an antiferromagnet in 40 of 65, gave a net moment to 25 of the 51 antiferromagnets, and gave moments to all 6 that have no magnetic order. Its competing phases and elements may have used any of our builds. Put on one zero, their energies agreed within 0.13 meV per atom in nine of ten, but about one magnetic run in fifty ended in another state."}, "notes": ["The moments are spins alone, and a site's is that within a sphere whose radius is about 0.4 of its atom's shortest bond.", "r²SCAN puts Eu's filled 4f levels too high, which narrows the gap of a compound of divalent Eu or closes it, and its volume can be 5% too small. It also binds trivalent Eu too weakly, by about 0.6 eV for each Eu atom beyond its usual error, in our test against measurement.", "Beside the open 4f shell of trivalent Ce, Eu or Yb, the gap in r²SCAN usually opens at the 4f levels, and was 4 to 8 times too narrow in our tests on five oxides."], "caution": "Some of these results are doubtful; see the notes after them.", "values": {"magnetic_order": "ferromagnetic", "kind_of_order_is_decided_in_this_method": false, "net_moment_μB_per_formula_unit": 6.0, "magnetisation_T": 0.48, "site_moments_μB": {"Eu": 5.93}, "list_of_orders": [{"order": "parallel spins", "energy_meV_per_magnetic_atom": 0}, {"order": "spins opposed in all of the Eu–Eu pairs at 4.86 Å and all at 5.64 Å", "energy_meV_per_magnetic_atom": 0.4}, {"order": "spins opposed in all of the Eu–Eu pairs at 4.86 Å and half at 5.64 Å", "energy_meV_per_magnetic_atom": 0.5}, {"order": "spins opposed in none of the Eu–Eu pairs at 4.86 Å and half at 5.64 Å", "energy_meV_per_magnetic_atom": 0.5}]}, "structure": {"cell": {"a": 6.917, "b": 8.91, "c": 4.858, "beta": 101.21}, "sites": [["Eu", "2a", 0, 0, 0], ["Sc", "2a", 0, 0.6069, 0], ["Ge", "4c", 0.2245, 0.2898, 0.4151], ["O", "2b", 0, 0.2263, 0.5], ["O", "4c", 0.1066, 0.7961, 0.2686], ["O", "4c", 0.2069, 0.456, 0.2216], ["O", "4c", 0.2342, 0.6377, 0.7939]], "relaxed_in": "r²SCAN", "starting_structure": "a calculated one from the Alexandria database"}, "ground_state": {"method": "r²SCAN", "program": "dft", "energy_above_hull_meV_per_atom": 13}, "notes_on_the_results": {"notes": ["By their coarse meshes of k-points, the list's energies can be several meV off.", "The lowest orders that were compared lie within 1 meV per magnetic atom of each other, so in this method the crystal would order only below about 10 K, if at all, unless other pairs of spins couple more strongly.", "Its Eu has a moment of about 6 μB, which marks it as trivalent, or nearly so. The real trivalent ion has no moment in its ground state, since its orbital moment, which is left out here, cancels its spin. r²SCAN also puts its one empty majority-spin 4f level at or just above the Fermi level, which closes any real gap or makes it far too narrow.", "The magnetic order is undecided, since the lowest states are too close to rank with confidence. One of them has opposed spins and no net moment, and the values are for another.", "This is the lowest state found from six collinear starts. The list's distances and energies, per Eu, are from rougher runs with fewer k-points, on the structure relaxed from parallel spins. With the full k-points, and relaxed only where that promised a gain, the best other state lies 0.4 meV per Eu higher. The gap depends on the order: in r²SCAN and on the same k-points, another state, with opposed spins and no net moment, has a gap that is 0.07 eV wider. The list leaves out further states, from +0.5 up."]}}